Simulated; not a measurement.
{"formula": "Cs3UNp2S6", "space_group": "C2/m", "property": "magnetic ground state among collinear orders", "method": {"name": "r²SCAN+rVV10", "program": "dft", "known_error": "On compounds of Ce, Yb and the actinides in our tests, it told rightly whether a magnet has a net moment or is an antiferromagnet in 29 of 41, and gave moments to 30 of 43 that have no magnetic order."}, "notes": ["The moments are spins alone, and a site's is that within a sphere whose radius is about 0.4 of its atom's shortest bond.", "A label such as S1 counts that element's sites, in the structure's order.", "The values with spin–orbit coupling rest on a further run, with no atom moved and the spins started along c. All the others leave it out. A small change in an actinide's spin doesn't show that the coupling matters little.", "The polarisation is averaged over about 0.1 eV.", "A partly filled 5f shell has several states in r²SCAN, and a calculation can end in one that is up to 0.1 eV per atom above the lowest, with another gap and another ranking of the magnetic orders.", "The moments on uranium and neptunium are the spins alone, without the orbital moment, which opposes the spin and is usually as large or larger. The real moments on uranium and neptunium, and their order, may be quite different, or they may vanish.", "r²SCAN+rVV10 can give a metal moments that are too large, or that the real one lacks, and can choose the wrong order."], "caution": "Some of these results are doubtful; see the notes after them.", "structure": {"cell": {"a": 7.224, "b": 12.52, "c": 8.38, "beta": 106.67}, "sites": [["Cs", "2a", 0, 0, 0], ["Cs", "4g", 0, 0.3329, 0], ["U", "2d", 0, 0.5, 0.5], ["Np", "4h", 0, 0.1666, 0.5], ["S", "4i", 0.2302, 0, 0.6852], ["S", "8j", 0.2278, 0.3336, 0.6859]], "relaxed_in": "r²SCAN+rVV10", "starting_structure": "a calculated one from the Alexandria database"}, "values": {"magnetic_order": "ferromagnetic", "kind_of_order_is_decided_in_this_method": false, "net_moment_μB_per_formula_unit": 11.0, "magnetisation_T": 0.35, "site_moments_μB": {"U": 2.53, "Np": 3.66, "S1": -0.03, "S2": -0.04}, "spin_polarisation_at_fermi_level_percent": 100, "whole_band_gap_of_the_insulating_spin_eV": 3.05, "with_spin_orbit": {"sizes_of_spin_moments_μB": {"U": 2.38, "Np": 3.51}, "net_spin_moment_μB_per_formula_unit": 10.64}, "without_it_on_the_same_k_points": {"sizes_of_spin_moments_μB": {"U": 2.53, "Np": 3.66}, "net_spin_moment_μB_per_formula_unit": 11.0}, "list_of_orders_from_another_structure_or_filling": [{"order": "spins opposed in half of the Np–U pairs at 4.15 Å, 2/3 of the Np–Np pairs at 4.16 Å and half of the Np–U pairs at 8.38 Å", "energy_meV_per_magnetic_atom": -116}, {"order": "spins opposed in none of the Np–U pairs at 4.15 Å, 2/3 of the Np–Np pairs at 4.16 Å and all of the Np–U pairs at 8.38 Å", "energy_meV_per_magnetic_atom": -98}, {"order": "spins opposed in none of the Np–U pairs at 4.15 Å, 2/3 of the Np–Np pairs at 4.16 Å and none of the Np–U pairs at 8.38 Å", "energy_meV_per_magnetic_atom": -98}, {"order": "spins opposed in all of the Np–U pairs at 4.15 Å, 2/3 of the Np–Np pairs at 4.16 Å and all of the Np–U pairs at 8.38 Å", "energy_meV_per_magnetic_atom": -92}, {"order": "parallel spins", "energy_meV_per_magnetic_atom": 0}, {"order": "Np opposed to U (spins opposed in all of the Np–U pairs at 4.15 Å, none of the Np–Np pairs at 4.16 Å and all of the Np–U pairs at 8.38 Å)", "energy_meV_per_magnetic_atom": 44}]}, "ground_state": {"method": "r²SCAN+rVV10", "program": "dft", "energy_above_hull_meV_per_atom": 0}, "notes_on_the_results": {"notes": ["By their coarse meshes of k-points, the list's energies can be several meV off.", "The magnetic order is undecided, since an order that lay near or below parallel spins in rougher runs has no final run on this structure. The values are for the lowest that has one.", "This is the lowest state found from 12 collinear starts. The list's distances and energies, per U or Np atom, are from rougher runs with fewer k-points, on the structure to which parallel spins first relaxed. With the two compared states relaxed and with the full k-points, the best other state lies 12.5 meV per U or Np atom higher. The list leaves out further states, from −96 up.", "Parallel spins gain 131 meV per U or Np atom in another structure, to which an opposed order led. Much of that gain may come from another filling of the f orbitals, and not from the atoms' moves.", "Another order, which lay 42 meV per U or Np atom below parallel spins in the rougher runs, has no final run on this state's structure. So their lead may be smaller.", "The list is from before parallel spins gained 131 meV per U or Np atom, so its differences hold much of that gain, and aren't couplings of the spins.", "It is a half-metal, with its gap in the minority spin. r²SCAN puts the filled 5f levels of uranium and neptunium too high and the empty ones too low, which can close a gap, and then makes its magnetic order and spin polarisation unreliable.", "The ground state's bands, in r²SCAN+rVV10, touch or overlap only slightly, and that functional can close a real gap.", "Spin–orbit coupling takes the ground state's density of states at the Fermi level from 0.13 to 0.18 per eV per atom."]}}